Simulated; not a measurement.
{"formula": "La4AuPTe2", "space_group": "P2/m", "property": "optical response and colour of a metal", "method": {"name": "r²SCAN+rVV10", "program": "dft", "known_error": "In our tests on 21 metals, its reflectance near 633 nm missed the measured one by 4 percentage points in the median, but by 19 to 28 in copper, TiN and AuAl₂, and in an earlier test by 38 in VN."}, "notes": ["The spectrum is that of independent particles, without local fields or spin–orbit coupling. The free electrons' damping isn't calculated, but taken as 0.1 eV. The transitions between bands are smeared by 0.1 eV, and their lifetimes, which would smooth peaks and dips, are left out.", "A reflectance is a flat surface's at normal incidence, and the colour is that of its mirror reflection in daylight. They and ε are means over polarisations. The film is free-standing and has that mean ε, and the sunlight is AM1.5G. The sphere is far smaller than the wavelength, and a value for a range is a mean over photon energy. The dip is the lowest clear local minimum from 390 to 750 nm, and its place is only rough.", "r²SCAN+rVV10 misplaces the f levels of La, so the transitions from or to them are unreliable.", "The lowest plasmon is taken as the first energy at which ε₁ rises through zero with an ε₂ under 2, or under 5 if that zero is sharp. The strongest peak of energy loss can lie far higher. Over 8 eV ε₁ often grazes zero, so the plasmon can be many eV wide, and another zero could have counted. Its energy hasn't been tested against measurement."], "structure": {"cell": {"a": 7.748, "b": 4.364, "c": 7.803, "beta": 108.87}, "sites": [["La", "2m", 0.2696, 0, 0.7754], ["La", "2n", 0.2478, 0.5, 0.2262], ["Au", "1a", 0, 0, 0], ["P", "1e", 0.5, 0.5, 0], ["Te", "1f", 0, 0.5, 0.5], ["Te", "1g", 0.5, 0, 0.5]], "relaxed_in": "r²SCAN+rVV10", "starting_structure": "a calculated one from the Alexandria database"}, "values": {"unscreened_plasma_energy_of_free_electrons_eV": 2.14, "least_unscreened_plasma_energy_over_polarisations_eV": 1.91, "polarisation_of_plasmon_and_onset": "in the direction in which the crystal conducts best", "lowest_plasmon_eV": 10.92, "interband_onset_eV": null, "reflectance_percent": {"450 nm": 26, "550 nm": 22, "633 nm": 23, "650 nm": 23}, "permittivity_at_633_nm": {"ε1": 3.2, "ε2": 4.6}, "dip_in_reflectance": {"wavelength_nm": 580, "reflectance_percent": 21}, "interband_ε2": {"0.5 eV": 42, "0.75 eV": 27, "1 eV": 16, "1.25 eV": 11, "1.5 eV": 6.3, "2 eV": 4.4, "3 eV": 5.9, "5 eV": 8.3}, "colour_CIELAB": {"L*": 55, "a*": 0, "b*": -6, "C*": 6}, "sunlight_absorbed_by_an_opaque_piece_percent": 62, "daylight_through_a_10_nm_film_percent": 63, "width_of_hyperbolic_range_eV": 0.0, "absorption_of_a_small_sphere_in_water_um2_per_um3": {"400 to 700 nm": 12, "700 to 1350 nm": 15}, "mean_interband_ε2_from_800_to_2500_nm": 19}, "ground_state": {"method": "r²SCAN+rVV10", "program": "dft", "energy_above_hull_meV_per_atom": 62, "magnetic_order": "none"}, "notes_on_the_results": {"notes": ["The free electrons' plasma energy is 2.14 eV (2.5 at 35° from c, 2.0 at 16° from a and 1.9 along b). The plasmon is given for light polarised in the direction in which the crystal conducts best. That polarisation's ε₁ first rises through zero at 1.62 eV, but with an ε₂ of 5.9 that is too damped to count as a plasmon. The lowest zero that is sharp, or has little loss, is the plasmon at 10.92 eV.", "Up to 8 eV, the mean ε₂ of the transitions between bands has a local peak of 9.9 at 4.2 eV. For light polarised in the direction in which the crystal conducts best, the ε₂ of the transitions between bands is already over 1 at 0.3 eV, the lowest energy that is looked at, so no onset is given. A clear window, in which it stays under 1 just above the plasmon, is looked for only where the plasmon lies under 5 eV.", "At 633 nm, depending on the polarisation, the reflectance runs from 20 to 27%, a contrast of 7 points.", "Between 0.5 and 5 eV, a small sphere of it in water absorbs with its most prominent peak at 1.52 eV, where its cross-section for each volume is 23 μm² per μm³ and ε is −1.3 + 5.0i for the polarisation that absorbs most. By 5 eV that cross-section has risen further, to 43. The sphere's plasmon needs ε₁ near −3.5 and a small ε₂.", "From 0.35 eV to 0.64 eV, ε₁ is negative for one polarisation and positive for another, and that is the widest of several such stretches. But to count as hyperbolic it has to be larger in size than ε₂ in both, and no such range is 0.05 eV wide. Within that stretch it comes nearest at 0.52 eV, where ε is −19 + 43i at 44° from c and 3.3 + 36i at 25° from a."]}, "run_times": {"this_property": ["r²SCAN+rVV10 single point with independent-particle optics (8 atoms, 240 k-points, 120-point k-mesh for the optics, 167 bands, k·p interpolation between the k-points): 45 s on 16 vCPUs (AMD EPYC)."]}}